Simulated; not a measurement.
{"material": "amorphous Sc₂Sn₂O₇ on Si", "family": "amorphous insulators on silicon, germanium and other cubic channels", "design": {"channel": "Si", "host": "Sc", "guest": "Sn", "share": 0.5, "nitrogen": 0}, "what": "one periodic stack of amorphous Sc₂Sn₂O₇ and Si(001), with two interfaces", "formula": "Sc22Sn22O93Si88", "method": "A stack is periodic, with two abrupt interfaces on Si(001), and has no native oxide, interlayer, hydrogen or fixed charge. The insulator has just enough extra anions to take the electrons of the faces' cut bonds. The insulator was melted and quenched between the faces by the learned potential PET-MAD, with every mass set to 25 u, under restraints that keep the channel whole, its back bonds free of anions, the anions apart and the film unpolarised. Then r²SCAN relaxed it for up to about eight steps at one k-point, with the channel's inner planes held, and lined up the two sides by the potentials at their atoms. The insulator's edges are medians over 6 cells of the glass alone, which PET-MAD quenched and r²SCAN relaxed. They are from PBE0 with 1/ε∞ of exact exchange, in one snapshot of PET-MAD's zero-point and 300 K vibrations. The channel's edges are HSE06's at r²SCAN's lattice, with the valence edge raised as spin–orbit coupling raises r²SCAN's. The code is our DFT code, but for the channel's lattice and spin–orbit shift and the glass's ε∞, which are VASP's.", "check_against_measurements": {"summary": "This method failed its check, against internal photoemission from one group on 12 channels and photoemission from seven groups on silicon. Between channels, a change in the insulator's conduction edge over the channel's valence edge was 0.68 eV off (root mean square), where 0.5 was allowed and predicting no change gives 0.70. A change of insulator was 0.69 eV off for electrons, against 0.64, and 0.87 for holes, against 0.92. Without silica, both were about twice as far off as predicting no change. Against internal photoemission, the conduction edges of insulators other than silica lay 0.5 eV too low on silicon, on average, and 0.5 eV too high on germanium. Barriers for holes were 0.7 eV too high on average, and Al₂O₃'s and HfO₂'s on silicon 0.9 to 2.3 eV too high. Nine of the alloy channels weren't compared, SiGe among them. The channel's gap, which the barrier for electrons subtracts, is unchecked, as are the density, the permittivity and the bonds.", "properties": {}}, "caveats": ["The potential feels no long-range field, and it sets where the ions near the interface end up, and so the interface's dipole. Melting eight pairs again in r²SCAN moved their mean barriers by up to 0.7 eV, and the standard errors leave that out.", "A stack has a gap if r²SCAN gives it over 0.3 eV at its one k-point. The others are averaged in, and the mean is unsound if they are the majority.", "By our own rule, a cell is partly crystallised if its cations' strongest Bragg peak is over half a perfect crystal's. Glassy ones have 0.15 to 0.4 of it, and some lie between.", "The hybrid's gaps of these glasses can miss those of real films by about 2 eV either way. Silica's is 9.9 eV against a measured 8.9 (Afanas'ev and Stesmans, 2000)."], "against_photoemission": "This very pair wasn't compared. In the check's LaScO₃ on Si, the insulator's conduction edge over the channel's valence edge is 0.18 eV below one group's measured value, and the barrier for holes is within 0.1 eV of what follows from that group's gap of the insulator. In the check's Sc₂O₃ on Si, the insulator's conduction edge over the channel's valence edge is 0.33 eV below one group's measured value, and the barrier for holes is 0.51 eV above what follows from that group's gap of the insulator. This design may miss by another amount.", "this_stack": {"electron_barrier_ev": 0.155, "hole_barrier_ev": 2.947, "r2scan_gap_at_one_k_point_ev": 0.324}, "mean_of_all_stacks": {"electron_barrier_ev": null, "hole_barrier_ev": null, "percent_with_a_gap": 40.0}, "partly_crystallised": false, "strongest_bragg_peak_of_the_cations": 0.266, "mean_atom_of_the_channel_faces": {"bonds_to_insulator_anions": 2.188, "bonds_to_insulator_cations": 0.0, "bonds_along_the_face": 0.0, "share_with_under_four_bonds": 0.0}, "largest_force_left_ev_angstrom": 0.158, "quench_ps": 13.8, "structure_from_learned_potential": {"lattice_angstrom": [[10.88, 0.0, 0.0], [0.0, 10.88, 0.0], [0.0, 0.0, 31.963]], "sites_fractional": [["Si", 0.0162, 0.0174, 0.4258], ["Si", 0.2342, 0.2148, 0.4285], ["Si", 0.9586, 0.506, 0.4367], ["Si", 0.2557, 0.7889, 0.45], ["Si", 0.4948, 0.9637, 0.4348], ["Si", 0.7845, 0.2632, 0.4309], ["Si", 0.5232, 0.5258, 0.4248], ["Si", 0.728, 0.7334, 0.4308], ["Si", 0.1445, 0.3687, 0.385], ["Si", 0.3853, 0.1113, 0.389], ["Si", 0.1323, 0.865, 0.3869], ["Si", 0.3758, 0.6344, 0.3833], ["Si", 0.6308, 0.3706, 0.3868], ["Si", 0.8801, 0.1278, 0.3818], ["Si", 0.6242, 0.8698, 0.3843], ["Si", 0.87, 0.6278, 0.3847], ["Si", 0.0026, 0.2559, 0.3407], ["Si", 0.2527, 0.9967, 0.3431], ["Si", 0.0014, 0.7494, 0.3425], ["Si", 0.2567, 0.5037, 0.341], ["Si", 0.5002, 0.247, 0.3441], ["Si", 0.7495, 0.9998, 0.342], ["Si", 0.4999, 0.7511, 0.34], ["Si", 0.7492, 0.4982, 0.3415], ["Si", 0.125, 0.125, 0.2978], ["Si", 0.375, 0.375, 0.2978], ["Si", 0.125, 0.625, 0.2978], ["Si", 0.375, 0.875, 0.2978], ["Si", 0.625, 0.125, 0.2978], ["Si", 0.875, 0.375, 0.2978], ["Si", 0.625, 0.625, 0.2978], ["Si", 0.875, 0.875, 0.2978], ["Si", 0.0, 0.0, 0.2553], ["Si", 0.25, 0.25, 0.2553], ["Si", 0.0, 0.5, 0.2553], ["Si", 0.25, 0.75, 0.2553], ["Si", 0.5, 0.0, 0.2553], ["Si", 0.75, 0.25, 0.2553], ["Si", 0.5, 0.5, 0.2553], ["Si", 0.75, 0.75, 0.2553], ["Si", 0.125, 0.375, 0.2127], ["Si", 0.375, 0.125, 0.2127], ["Si", 0.125, 0.875, 0.2127], ["Si", 0.375, 0.625, 0.2127], ["Si", 0.625, 0.375, 0.2127], ["Si", 0.875, 0.125, 0.2127], ["Si", 0.625, 0.875, 0.2127], ["Si", 0.875, 0.625, 0.2127], ["Si", 0.0, 0.25, 0.1702], ["Si", 0.25, 0.0, 0.1702], ["Si", 0.0, 0.75, 0.1702], ["Si", 0.25, 0.5, 0.1702], ["Si", 0.5, 0.25, 0.1702], ["Si", 0.75, 0.0, 0.1702], ["Si", 0.5, 0.75, 0.1702], ["Si", 0.75, 0.5, 0.1702], ["Si", 0.125, 0.125, 0.1276], ["Si", 0.375, 0.375, 0.1276], ["Si", 0.125, 0.625, 0.1276], ["Si", 0.375, 0.875, 0.1276], ["Si", 0.625, 0.125, 0.1276], ["Si", 0.875, 0.375, 0.1276], ["Si", 0.625, 0.625, 0.1276], ["Si", 0.875, 0.875, 0.1276], ["Si", 0.0009, 0.0029, 0.0829], ["Si", 0.2474, 0.2497, 0.0855], ["Si", 0.0003, 0.5045, 0.0869], ["Si", 0.243, 0.7525, 0.0825], ["Si", 0.5024, 0.0021, 0.0852], ["Si", 0.7446, 0.2505, 0.0835], ["Si", 0.4959, 0.5024, 0.0831], ["Si", 0.7432, 0.7573, 0.0864], ["Si", 0.1236, 0.3786, 0.0455], ["Si", 0.388, 0.1396, 0.0454], ["Si", 0.1178, 0.8776, 0.036], ["Si", 0.3701, 0.6287, 0.0399], ["Si", 0.6118, 0.3682, 0.039], ["Si", 0.8762, 0.131, 0.0413], ["Si", 0.6307, 0.8861, 0.0413], ["Si", 0.8701, 0.6315, 0.0478], ["Si", 0.9771, 0.2846, 0.0013], ["Si", 0.2539, 0.9379, 0.9802], ["Si", 0.955, 0.7726, 0.9992], ["Si", 0.2596, 0.4782, 0.9996], ["Si", 0.4653, 0.2639, 0.9911], ["Si", 0.7669, 0.0006, 0.9958], ["Si", 0.4759, 0.7879, 0.0031], ["Si", 0.7636, 0.4902, 0.007], ["O", 0.9396, 0.5176, 0.736], ["Sn", 0.0899, 0.2615, 0.8114], ["O", 0.3208, 0.6567, 0.8939], ["O", 0.1266, 0.1137, 0.4399], ["O", 0.31, 0.9627, 0.8818], ["O", 0.9144, 0.8764, 0.5446], ["O", 0.6718, 0.5678, 0.709], ["Sc", 0.5416, 0.2037, 0.7291], ["O", 0.6054, 0.5504, 0.6197], ["Sc", 0.2754, 0.684, 0.6627], ["O", 0.956, 0.8289, 0.6329], ["O", 0.3882, 0.9153, 0.0033], ["O", 0.3149, 0.1411, 0.5951], ["O", 0.2709, 0.6646, 0.479], ["O", 0.6754, 0.287, 0.8757], ["Sn", 0.4054, 0.79, 0.7914], ["O", 0.5043, 0.7464, 0.9559], ["O", 0.2065, 0.409, 0.8043], ["O", 0.7216, 0.0805, 0.9563], ["O", 0.578, 0.4507, 0.5439], ["Sn", 0.5431, 0.7002, 0.7101], ["O", 0.1307, 0.5354, 0.8771], ["O", 0.4997, 0.1286, 0.6637], ["Sc", 0.817, 0.65, 0.7573], ["O", 0.7415, 0.0681, 0.5561], ["O", 0.2976, 0.4991, 0.5404], ["Sn", 0.7997, 0.0769, 0.7906], ["O", 0.4153, 0.261, 0.7834], ["O", 0.8401, 0.7852, 0.7212], ["O", 0.1491, 0.8591, 0.4752], ["O", 0.0583, 0.6686, 0.5563], ["O", 0.1013, 0.4613, 0.4256], ["O", 0.1515, 0.2218, 0.7533], ["O", 0.9776, 0.9662, 0.8251], ["O", 0.4664, 0.1583, 0.8613], ["Sc", 0.1491, 0.672, 0.9199], ["O", 0.2548, 0.0897, 0.682], ["Sn", 0.3409, 0.2303, 0.6493], ["Sc", 0.3838, 0.0728, 0.8009], ["O", 0.4727, 0.4702, 0.8388], ["Sc", 0.6428, 0.8797, 0.8493], ["O", 0.8225, 0.6084, 0.5679], ["O", 0.8597, 0.3277, 0.5731], ["O", 0.9458, 0.2971, 0.701], ["Sn", 0.9679, 0.2659, 0.5236], ["Sc", 0.7572, 0.0125, 0.4973], ["O", 0.3635, 0.3732, 0.9868], ["O", 0.9971, 0.3053, 0.8625], ["Sn", 0.0805, 0.158, 0.6924], ["O", 0.9038, 0.254, 0.7909], ["Sn", 0.6278, 0.1163, 0.9029], ["O", 0.2579, 0.3164, 0.8974], ["Sc", 0.8267, 0.3965, 0.8591], ["O", 0.9127, 0.4737, 0.6401], ["Sn", 0.5686, 0.4397, 0.6697], ["O", 0.4532, 0.4624, 0.4625], ["Sc", 0.1259, 0.6345, 0.7617], ["O", 0.1234, 0.5991, 0.6442], ["O", 0.8669, 0.3869, 0.9956], ["O", 0.8117, 0.7903, 0.8921], ["Sn", 0.5446, 0.3012, 0.8277], ["O", 0.689, 0.3203, 0.7068], ["O", 0.5095, 0.739, 0.8539], ["O", 0.0106, 0.1013, 0.5521], ["O", 0.6763, 0.3115, 0.6246], ["O", 0.5138, 0.9615, 0.5929], ["O", 0.8778, 0.3795, 0.4388], ["Sc", 0.972, 0.6426, 0.6106], ["O", 0.4315, 0.5845, 0.6805], ["Sn", 0.8252, 0.3683, 0.7466], ["Sc", 0.0858, 0.3824, 0.913], ["O", 0.2781, 0.6562, 0.8024], ["O", 0.2007, 0.1294, 0.8391], ["O", 0.5857, 0.0019, 0.4718], ["Sn", 0.2908, 0.5229, 0.8477], ["O", 0.2465, 0.822, 0.948], ["O", 0.6272, 0.6243, 0.4412], ["Sc", 0.0644, 0.9523, 0.5201], ["O", 0.6554, 0.2222, 0.7845], ["O", 0.7526, 0.4716, 0.7975], ["Sn", 0.9846, 0.8531, 0.6936], ["O", 0.0412, 0.2586, 0.9578], ["Sc", 0.2319, 0.6865, 0.5456], ["O", 0.0826, 0.7985, 0.874], ["Sc", 0.0566, 0.4644, 0.6827], ["O", 0.3027, 0.8654, 0.6473], ["Sn", 0.7255, 0.4562, 0.58], ["O", 0.8592, 0.8837, 0.9863], ["O", 0.9408, 0.9941, 0.469], ["O", 0.4334, 0.3354, 0.704], ["Sn", 0.8193, 0.6265, 0.9208], ["O", 0.9766, 0.6798, 0.7967], ["O", 0.3845, 0.8706, 0.4503], ["Sc", 0.6185, 0.5999, 0.8278], ["O", 0.2602, 0.2893, 0.4705], ["Sc", 0.285, 0.4685, 0.4801], ["O", 0.3502, 0.6647, 0.5973], ["O", 0.7169, 0.5741, 0.9685], ["O", 0.9776, 0.698, 0.9551], ["Sc", 0.8934, 0.0078, 0.5943], ["O", 0.4466, 0.0546, 0.7435], ["O", 0.7397, 0.017, 0.6344], ["O", 0.3862, 0.7994, 0.7279], ["Sc", 0.8633, 0.2923, 0.6399], ["O", 0.0055, 0.0135, 0.7199], ["O", 0.7733, 0.193, 0.4752], ["Sn", 0.3183, 0.1489, 0.9039], ["O", 0.4253, 0.3801, 0.6248], ["O", 0.198, 0.5104, 0.7243], ["O", 0.5536, 0.9428, 0.9035], ["Sc", 0.4052, 0.9643, 0.6916], ["Sc", 0.8952, 0.7017, 0.5201], ["O", 0.1782, 0.5212, 0.9603], ["O", 0.5469, 0.677, 0.7732], ["O", 0.2535, 0.072, 0.9584], ["Sc", 0.621, 0.1181, 0.6062], ["Sn", 0.416, 0.8109, 0.9056], ["O", 0.1833, 0.3153, 0.6739], ["O", 0.265, 0.9176, 0.7965], ["O", 0.9582, 0.577, 0.4799], ["O", 0.5093, 0.937, 0.8103], ["O", 0.7771, 0.7894, 0.4746], ["Sn", 0.331, 0.9609, 0.5948], ["O", 0.4863, 0.1976, 0.9448], ["O", 0.9739, 0.1401, 0.6382], ["O", 0.2247, 0.8811, 0.5543], ["O", 0.1249, 0.7509, 0.7139], ["Sn", 0.4423, 0.5109, 0.5805], ["Sn", 0.1538, 0.9467, 0.8446], ["O", 0.7172, 0.5481, 0.8756], ["O", 0.9153, 0.4756, 0.9095], ["O", 0.5661, 0.8514, 0.6762], ["Sn", 0.9186, 0.7946, 0.8402], ["Sc", 0.2795, 0.3569, 0.7425], ["O", 0.73, 0.0449, 0.8545], ["Sn", 0.6524, 0.839, 0.6179], ["O", 0.749, 0.7561, 0.8129]]}, "structure_after_r2scan": {"lattice_angstrom": [[10.88, 0.0, 0.0], [0.0, 10.88, 0.0], [0.0, 0.0, 31.963]], "sites_fractional": [["Si", 0.0158, 0.0195, 0.4249], ["Si", 0.2286, 0.2221, 0.4266], ["Si", 0.954, 0.509, 0.435], ["Si", 0.25, 0.8131, 0.4515], ["Si", 0.4955, 0.9658, 0.4311], ["Si", 0.7858, 0.2619, 0.4311], ["Si", 0.5182, 0.5282, 0.4246], ["Si", 0.7247, 0.7338, 0.4273], ["Si", 0.1411, 0.3727, 0.3835], ["Si", 0.381, 0.1138, 0.3896], ["Si", 0.1324, 0.8646, 0.3861], ["Si", 0.3811, 0.6276, 0.3785], ["Si", 0.6267, 0.3694, 0.3868], ["Si", 0.8763, 0.1266, 0.3808], ["Si", 0.6249, 0.8727, 0.3827], ["Si", 0.8675, 0.6294, 0.3834], ["Si", 0.0018, 0.2566, 0.3408], ["Si", 0.2527, 0.9975, 0.343], ["Si", 0.0011, 0.749, 0.342], ["Si", 0.2523, 0.5022, 0.3394], ["Si", 0.4978, 0.2456, 0.3439], ["Si", 0.749, 0.9998, 0.3406], ["Si", 0.5024, 0.7544, 0.3387], ["Si", 0.7473, 0.4972, 0.3415], ["Si", 0.125, 0.125, 0.2978], ["Si", 0.375, 0.375, 0.2978], ["Si", 0.125, 0.625, 0.2978], ["Si", 0.375, 0.875, 0.2978], ["Si", 0.625, 0.125, 0.2978], ["Si", 0.875, 0.375, 0.2978], ["Si", 0.625, 0.625, 0.2978], ["Si", 0.875, 0.875, 0.2978], ["Si", 0.0, 0.0, 0.2553], ["Si", 0.25, 0.25, 0.2553], ["Si", 0.0, 0.5, 0.2553], ["Si", 0.25, 0.75, 0.2553], ["Si", 0.5, 0.0, 0.2553], ["Si", 0.75, 0.25, 0.2553], ["Si", 0.5, 0.5, 0.2553], ["Si", 0.75, 0.75, 0.2553], ["Si", 0.125, 0.375, 0.2127], ["Si", 0.375, 0.125, 0.2127], ["Si", 0.125, 0.875, 0.2127], ["Si", 0.375, 0.625, 0.2127], ["Si", 0.625, 0.375, 0.2127], ["Si", 0.875, 0.125, 0.2127], ["Si", 0.625, 0.875, 0.2127], ["Si", 0.875, 0.625, 0.2127], ["Si", 0.0, 0.25, 0.1702], ["Si", 0.25, 0.0, 0.1702], ["Si", 0.0, 0.75, 0.1702], ["Si", 0.25, 0.5, 0.1702], ["Si", 0.5, 0.25, 0.1702], ["Si", 0.75, 0.0, 0.1702], ["Si", 0.5, 0.75, 0.1702], ["Si", 0.75, 0.5, 0.1702], ["Si", 0.125, 0.125, 0.1276], ["Si", 0.375, 0.375, 0.1276], ["Si", 0.125, 0.625, 0.1276], ["Si", 0.375, 0.875, 0.1276], ["Si", 0.625, 0.125, 0.1276], ["Si", 0.875, 0.375, 0.1276], ["Si", 0.625, 0.625, 0.1276], ["Si", 0.875, 0.875, 0.1276], ["Si", 0.0022, 0.0009, 0.0826], ["Si", 0.2464, 0.249, 0.0853], ["Si", 0.0026, 0.5025, 0.0865], ["Si", 0.2454, 0.7494, 0.0823], ["Si", 0.506, 0.9964, 0.0849], ["Si", 0.747, 0.2479, 0.0834], ["Si", 0.4974, 0.5, 0.083], ["Si", 0.7469, 0.7536, 0.0861], ["Si", 0.1241, 0.3763, 0.0443], ["Si", 0.392, 0.1384, 0.0472], ["Si", 0.1192, 0.8723, 0.0359], ["Si", 0.3714, 0.6242, 0.0394], ["Si", 0.6156, 0.3673, 0.0392], ["Si", 0.8773, 0.1275, 0.0406], ["Si", 0.6334, 0.8802, 0.0405], ["Si", 0.8724, 0.6273, 0.0467], ["Si", 0.9787, 0.2797, 0.0012], ["Si", 0.2551, 0.9293, 0.9801], ["Si", 0.9577, 0.7681, 0.9985], ["Si", 0.2626, 0.4734, 0.9992], ["Si", 0.468, 0.262, 0.9928], ["Si", 0.7703, 0.9935, 0.9961], ["Si", 0.4795, 0.7801, 0.0028], ["Si", 0.7674, 0.4857, 0.0058], ["O", 0.8727, 0.4954, 0.7389], ["Sn", 0.0865, 0.2506, 0.8107], ["O", 0.3216, 0.6548, 0.8902], ["O", 0.1121, 0.1301, 0.4358], ["O", 0.3145, 0.9648, 0.8817], ["O", 0.8882, 0.878, 0.5404], ["O", 0.6368, 0.5665, 0.7016], ["Sc", 0.5125, 0.1887, 0.7284], ["O", 0.5664, 0.5402, 0.6174], ["Sc", 0.2392, 0.6729, 0.6571], ["O", 0.9325, 0.8345, 0.6281], ["O", 0.3922, 0.9075, 0.0007], ["O", 0.2851, 0.1349, 0.595], ["O", 0.2417, 0.6834, 0.4778], ["O", 0.6845, 0.2703, 0.8756], ["Sn", 0.4176, 0.7779, 0.7963], ["O", 0.5062, 0.7357, 0.9554], ["O", 0.2137, 0.3873, 0.804], ["O", 0.7267, 0.0724, 0.9556], ["O", 0.5469, 0.4382, 0.5423], ["Sn", 0.5026, 0.6889, 0.7088], ["O", 0.1372, 0.5228, 0.8758], ["O", 0.4607, 0.1136, 0.6647], ["Sc", 0.7669, 0.644, 0.7469], ["O", 0.7168, 0.0637, 0.5556], ["O", 0.2707, 0.5002, 0.5359], ["Sn", 0.8093, 0.0574, 0.792], ["O", 0.4297, 0.2439, 0.7855], ["O", 0.8268, 0.7631, 0.7099], ["O", 0.1725, 0.9144, 0.4762], ["O", 0.027, 0.6669, 0.5568], ["O", 0.0988, 0.4678, 0.4242], ["O", 0.1247, 0.2298, 0.7497], ["O", 0.9789, 0.9559, 0.8265], ["O", 0.4764, 0.1521, 0.8632], ["Sc", 0.1534, 0.6624, 0.9186], ["O", 0.2155, 0.0815, 0.6799], ["Sn", 0.3065, 0.2226, 0.6502], ["Sc", 0.3833, 0.0629, 0.8059], ["O", 0.4747, 0.4544, 0.8422], ["Sc", 0.6558, 0.8648, 0.85], ["O", 0.7904, 0.6009, 0.5656], ["O", 0.8251, 0.3216, 0.5723], ["O", 0.9065, 0.2865, 0.7014], ["Sn", 0.9455, 0.2719, 0.5245], ["Sc", 0.7533, 0.0043, 0.4968], ["O", 0.3659, 0.3689, 0.9845], ["O", 0.0026, 0.2935, 0.8633], ["Sn", 0.0475, 0.159, 0.6919], ["O", 0.8951, 0.2419, 0.7939], ["Sn", 0.6335, 0.1043, 0.9029], ["O", 0.2604, 0.3012, 0.8953], ["Sc", 0.8324, 0.3792, 0.8618], ["O", 0.8732, 0.4688, 0.6407], ["Sn", 0.5339, 0.4285, 0.668], ["O", 0.4395, 0.4791, 0.4627], ["Sc", 0.1624, 0.6854, 0.758], ["O", 0.0774, 0.5941, 0.6461], ["O", 0.869, 0.382, 0.993], ["O", 0.8178, 0.7763, 0.8875], ["Sn", 0.5627, 0.2934, 0.8254], ["O", 0.647, 0.3178, 0.7061], ["O", 0.5174, 0.7296, 0.8541], ["O", 0.9815, 0.1007, 0.5495], ["O", 0.6416, 0.3032, 0.6234], ["O", 0.4898, 0.9539, 0.5906], ["O", 0.8795, 0.3784, 0.437], ["Sc", 0.9347, 0.6391, 0.6102], ["O", 0.3902, 0.571, 0.6808], ["Sn", 0.7847, 0.3351, 0.7497], ["Sc", 0.0924, 0.3719, 0.914], ["O", 0.3045, 0.6292, 0.8001], ["O", 0.1988, 0.1143, 0.8311], ["O", 0.5875, 0.0048, 0.4682], ["Sn", 0.2952, 0.5045, 0.847], ["O", 0.249, 0.8169, 0.9458], ["O", 0.6251, 0.6242, 0.4388], ["Sc", 0.0482, 0.9549, 0.5203], ["O", 0.6629, 0.195, 0.7768], ["O", 0.6993, 0.4228, 0.8025], ["Sn", 0.967, 0.8546, 0.6887], ["O", 0.0424, 0.2494, 0.9575], ["Sc", 0.2016, 0.6817, 0.545], ["O", 0.0839, 0.7842, 0.8729], ["Sc", 0.0072, 0.4662, 0.6878], ["O", 0.2855, 0.8546, 0.6459], ["Sn", 0.6922, 0.4499, 0.5791], ["O", 0.8627, 0.8783, 0.984], ["O", 0.9377, 0.9878, 0.4667], ["O", 0.3975, 0.3231, 0.7031], ["Sn", 0.8285, 0.6193, 0.9204], ["O", 0.0067, 0.6949, 0.7878], ["O", 0.3926, 0.8611, 0.4453], ["Sc", 0.6161, 0.5827, 0.83], ["O", 0.2561, 0.297, 0.4685], ["Sc", 0.2664, 0.4774, 0.4748], ["O", 0.313, 0.6474, 0.5968], ["O", 0.7206, 0.5673, 0.9663], ["O", 0.9824, 0.6928, 0.9542], ["Sc", 0.8667, 0.0046, 0.593], ["O", 0.4118, 0.0425, 0.7455], ["O", 0.7108, 0.0117, 0.6339], ["O", 0.3567, 0.7813, 0.7343], ["Sc", 0.8289, 0.2879, 0.6394], ["O", 0.9706, 0.0119, 0.7179], ["O", 0.7809, 0.1938, 0.4763], ["Sn", 0.3342, 0.1443, 0.9084], ["O", 0.3906, 0.3689, 0.6232], ["O", 0.1515, 0.5237, 0.7274], ["O", 0.5586, 0.9306, 0.9025], ["Sc", 0.365, 0.9549, 0.6943], ["Sc", 0.8703, 0.6976, 0.5189], ["O", 0.1836, 0.5124, 0.9584], ["O", 0.5581, 0.671, 0.7704], ["O", 0.2549, 0.0656, 0.9593], ["Sc", 0.5947, 0.1104, 0.6027], ["Sn", 0.4179, 0.8039, 0.9064], ["O", 0.1485, 0.3185, 0.6742], ["O", 0.2635, 0.8856, 0.8015], ["O", 0.9486, 0.5803, 0.4784], ["O", 0.5179, 0.9286, 0.8102], ["O", 0.7684, 0.7911, 0.4718], ["Sn", 0.3076, 0.9566, 0.5954], ["O", 0.4903, 0.1908, 0.9469], ["O", 0.944, 0.1393, 0.6365], ["O", 0.1957, 0.8719, 0.5576], ["O", 0.1222, 0.7729, 0.7041], ["Sn", 0.4089, 0.4967, 0.5781], ["Sn", 0.1535, 0.9386, 0.8473], ["O", 0.7311, 0.5388, 0.8737], ["O", 0.9237, 0.4675, 0.9093], ["O", 0.5312, 0.848, 0.6799], ["Sn", 0.9276, 0.7763, 0.8351], ["Sc", 0.2448, 0.3714, 0.7391], ["O", 0.7338, 0.0325, 0.8544], ["Sn", 0.6242, 0.8372, 0.623], ["O", 0.7566, 0.7333, 0.8094]]}, "definitions": "The barrier for holes is the channel's valence edge less the insulator's, and that for electrons is the insulator's conduction edge less the channel's. By our own rule, the glass's valence edge passes over one filled level for every 20 anions, which in oxides usually puts it 0.2 to 0.7 eV under the highest, and with nitrogen can put it further. Its conduction edge passes over up to as many empty levels that are spread over fewer than ten atoms.", "notes_on_the_results": {"why_null": "Most of this design's stacks have no gap, so charge can cross their interfaces and pin the line-up. The mean barriers are left null, as are those of each stack with no gap."}, "run_times": ["r²SCAN and HSE06 on the channel's crystal in our DFT code (8 atoms): 26 s on 16 vCPUs (Intel Xeon).", "melt, quench and vibrations of the glass with PET-MAD, 6 runs (110 atoms): 2,367 to 4,949 s each on 4 vCPUs (AMD EPYC).", "r²SCAN relaxation of the glass in our DFT code, 6 runs (110 atoms): 185 to 1,303 s each on 16 vCPUs (AMD EPYC, Intel Xeon).", "levels of the glass in our DFT code, once with HSE06 and twice with dielectric-dependent PBE0, 6 runs (110 atoms): 324 to 819 s each on 16 vCPUs (AMD EPYC, Intel Xeon).", "melt and quench of the insulator on the channel with PET-MAD, 10 runs (225 atoms): 967 to 1,393 s each on 16 vCPUs (AMD EPYC).", "r²SCAN relaxation of the stack in our DFT code, 10 runs (225 atoms): 146 to 430 s each on 16 vCPUs (AMD EPYC, Intel Xeon)."]}